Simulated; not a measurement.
{"formula": "AgInSe2", "space_group": "I-42d", "property": "relaxed structure and ground state", "method": {"name": "AM05", "program": "VASP 6.6.1", "in_general": "The crystal is relaxed with density functional theory in VASP, a plane-wave PAW code, using AM05, a GGA functional, with spin. DFT starts from a learned potential's guess (PET-MAD or PET-OMat) where that lies near the starting structure, and from the starting structure too where the guess goes far. A few collinear magnetic orders are tried wherever a moment survives, and the relaxation keeps the starting symmetry unless such an order lowers it. All this is at 0 K, for perfectly ordered crystals, without zero-point energy, spin–orbit coupling, a Hubbard U or long-range dispersion forces. VASP gives the energies, forces and stresses, and our own optimiser moves the atoms and the cell, with the stress corrected for the finite cutoff."}, "structure": {"cell": {"a": 6.085, "c": 11.92}, "sites": [["Ag", "4a", 0, 0, 0], ["In", "4b", 0, 0, 0.5], ["Se", "8d", 0.2512, 0.25, 0.125]], "relaxed_in": "AM05", "starting_structure": "a measured one from the Crystallography Open Database", "before_relaxation": {"space_group": "I-42d", "cell": {"a": 6.104, "c": 11.712}, "sites": [["Ag", "4a", 0, 0, 0], ["In", "4b", 0, 0, 0.5], ["Se", "8d", 0.2585, 0.25, 0.125]]}}, "values": {"volume_Å3_per_atom": 27.58, "density_g_per_cm3": 5.73, "formation_energy_eV_per_atom": -0.392, "band_gap_eV": 0.0, "magnetic_order": "none"}, "measured": ["Measured at an unlisted temperature: a = 6.104 Å and c = 11.712 Å (Japanese Journal of Applied Physics 19, 85, 1980; COD 1509409). The relaxed volume is 1.1% larger. In the measured cell, the relaxed fractional coordinates put every atom within 0.05 Å of its measured place."], "notes_on_the_results": {"notes": ["Relaxed AgInSe₂: space group I-42d, 8 atoms in the primitive cell, 27.58 Å³ per atom, 5.73 g/cm³", "Neighbours: Ag has 4 Se at 2.62 Å [AgSe₄ tetrahedron]. In has 4 Se at 2.61 Å [InSe₄ tetrahedron]. Se has 2 In at 2.61 Å and 2 Ag at 2.62 Å.", "Formation energy: −0.392 eV per atom, from fcc Ag (space group Fm-3m), tetragonal In (space group I4/mmm) and trigonal Se (space group P3_121).", "Magnetism: no moments. No lower state came from starting with parallel spins.", "Band gap (AM05): none, or under 0.05 eV, as the valence and conduction bands touch or nearly do. They are at most 0.01 eV apart, and the search goes no further. The density of states at the Fermi level, averaged over about 0.1 eV, is under 0.02 per eV per atom."]}, "run_times": {"this_calculation": ["VASP, AM05 single point, 4 runs (8 atoms): from 33 s (3×3×3 k-mesh, spin-polarised, light settings) to 1.8 min (147 k-points, spin-polarised, light settings) on 16 vCPUs, summing to 4.3 min.", "The learned potential PET-OMat, finite-difference Hessian to precondition DFT's relaxation (8 atoms): 10 s on 4 vCPUs (AMD EPYC).", "VASP, AM05 relaxation (8 atoms, 5×5×5 k-mesh, 3 steps): 2.6 min on 16 vCPUs (Intel Xeon).", "VASP, AM05 single point with band energies (8 atoms, 200 k-points, bands at 278 k-points): 4.2 min on 16 vCPUs (AMD EPYC).", "Together these used 3.0 vCPU-hours."]}}